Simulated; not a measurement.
{"formula": "BaF2", "space_group": "Pnma", "property": "Seebeck coefficient against doping and temperature", "of": {"carriers": "holes"}, "method": {"name": "Boltzmann equation at a constant relaxation time, on r²SCAN's bands with spin–orbit coupling", "program": "The DFT code and BoltzTraP2 26.3.1", "known_error": "In our only tests with gaps over 1 eV in r²SCAN, on three oxides and TiCoSb, whose gaps reach 2.2 eV, it fell short of all 14 measured coefficients, typically by a third."}, "notes": ["BoltzTraP2 interpolated the bands from 80 k-points that symmetry leaves distinct, and misses further points near the edges by about 3 meV.", "Each mass is that of one parabolic band with as many holes and the same conductivity or Seebeck coefficient.", "The values without an axis are for grains of all orientations side by side.", "While one sign of carrier conducts, the coefficient depends on how the relaxation time changes with energy, and not on its length. The second set of values has scattering in proportion to the density of states, which in doped crystals missed measurements by more, nearly always falling short, and sometimes had the wrong sign.", "Doping only moves the Fermi level in the static crystal's bands, which is crude at 10²¹ per cm³. Phonon drag and polarons are left out, and whether the crystal can be so doped or so heated isn't calculated.", "The remaining notes are on the crystal's structure and ground state.", "A real form can lie above another if it is made at high pressure or temperature. DFT can also misrank two forms, as r²SCAN puts rutile above anatase, and hcp Co above bcc.", "The gap of a halide in r²SCAN is typically 25 to 35% too narrow, by our tests."], "caution": "Some of these results are doubtful; see the notes after them.", "values": {"net_doping_per_cm3": [1e+18, 1e+19, 1e+20, 1e+21], "seebeck_coefficient_microvolt_per_K": {"300 K": [762, 564, 369, 191], "600 K": [858, 660, 462, 266], "900 K": [905, 706, 508, 311]}, "seebeck_coefficient_with_scattering_by_density_of_states_microvolt_per_K": {"300 K": [642, 444, 252, 94], "600 K": [774, 576, 379, 190], "900 K": [841, 643, 445, 251]}, "seebeck_coefficient_by_axis_microvolt_per_K": {"a": {"300 K": [781, 583, 386, 202], "600 K": [871, 673, 475, 279], "900 K": [916, 718, 520, 322]}, "b": {"300 K": [778, 580, 384, 201], "600 K": [859, 661, 463, 266], "900 K": [903, 705, 506, 309]}, "c": {"300 K": [736, 538, 344, 172], "600 K": [844, 645, 447, 254], "900 K": [895, 696, 498, 302]}}, "conductivity_over_relaxation_time_1e18_per_ohm_m_s": {"300 K": [0.0041, 0.041, 0.4, 3.6], "600 K": [0.0024, 0.024, 0.24, 2.3], "900 K": [0.0017, 0.017, 0.17, 1.7]}, "conductivity_over_relaxation_time_by_axis_1e18_per_ohm_m_s": {"a": {"300 K": [0.0034, 0.034, 0.34, 3.2], "600 K": [0.0023, 0.023, 0.23, 2.2], "900 K": [0.0017, 0.017, 0.17, 1.7]}, "b": {"300 K": [0.0041, 0.041, 0.41, 3.8], "600 K": [0.0026, 0.026, 0.26, 2.5], "900 K": [0.0018, 0.018, 0.18, 1.8]}, "c": {"300 K": [0.0048, 0.047, 0.46, 3.8], "600 K": [0.0024, 0.024, 0.24, 2.2], "900 K": [0.0016, 0.016, 0.16, 1.5]}}, "fermi_level_below_the_valence_band_top_eV": {"300 K": [-0.16, -0.1, -0.04, 0.03], "600 K": [-0.4, -0.28, -0.16, -0.03], "900 K": [-0.66, -0.48, -0.3, -0.12]}, "conductivity_mass_in_electron_masses": {"300 K": [6.9, 6.9, 7.0, 7.8], "600 K": [12, 12, 12, 12], "900 K": [16, 16, 16, 17]}, "seebeck_mass_in_electron_masses": {"300 K": [8.0, 8.1, 8.2, 8.9], "600 K": [8.4, 8.4, 8.4, 8.4], "900 K": [8.1, 8.1, 8.1, 8.0]}, "highest_power_factor_over_relaxation_time_1e10_W_per_m_K2_s": {"300 K": 13, "600 K": 16, "900 K": 16}, "doping_at_that_power_factor_per_cm3": {"300 K": 1e+21, "600 K": 1e+21, "900 K": 1e+21}, "seebeck_coefficient_at_that_power_factor_microvolt_per_K": {"300 K": 191, "600 K": 266, "900 K": 311}, "gap_of_these_bands_eV": 7.72}, "structure": {"cell": {"a": 6.692, "b": 4.042, "c": 7.929}, "sites": [["Ba", "4c", 0.2492, 0.25, 0.1161], ["F", "4c", 0.3578, 0.25, 0.4308], ["F", "4c", 0.4699, 0.25, 0.8305]], "relaxed_in": "r²SCAN", "starting_structure": "a calculated one from the Materials Project"}, "ground_state": {"method": "r²SCAN", "program": "dft", "energy_above_hull_meV_per_atom": 20, "magnetic_order": "none"}, "notes_on_the_results": {"notes": ["The holes are so heavy that they may hop rather than move in bands, which the calculation assumes.", "The bands have a gap of 7.72 eV, against a gap of 7.75 eV without spin–orbit coupling.", "Within 0.3 eV of their top, the valence bands have maxima at Γ (one valley), at Γ (one valley, 0.04 eV lower), at a point near k = (0.5, 0.3, 0.04) (2 valleys, 0.09 eV lower), at a point near k = (0, 0.26, 0.5) (2 valleys, 0.11 eV lower) and further off at other points. Here k is in the reciprocal axes of the conventional cell. Valleys with a barrier of under 15 meV between them count as one.", "The highest power factor is sought among the dopings of 10¹⁷ to 10²¹ per cm³ that give the coefficient the carriers' own sign, and leave the Fermi level within 0.5 eV of the gap. At 300, 600 and 900 K it is still rising at one of those limits.", "The remaining notes are on the crystal's structure and ground state.", "The crystal lies 20 meV per atom above another structure of this formula, a measured one (COD 9009004) in space group Fm-3m."]}, "run_times": {"this_property": ["r²SCAN+SOC single point with band energies, 2 runs (12 atoms, 54 k-points): 11 s (bands at 45 k-points) and 17 s (bands at 59 k-points) on 16 vCPUs (AMD EPYC).", "BoltzTraP2, band interpolation and Boltzmann transport (12 atoms, 24 bands, 80 irreducible k-points): 6 s on 4 vCPUs (AMD EPYC).", "BoltzTraP2, band interpolation and search for valleys (12 atoms, 24 bands, 80 irreducible k-points): 2 s on 4 vCPUs (AMD EPYC).", "Together these used 8.0 vCPU-minutes."]}}